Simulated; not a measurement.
{"formula": "KPbMgCl6", "space_group": "P-31c", "property": "relaxed structure and formation energy", "method": {"name": "r²SCAN+rVV10", "program": "dft"}, "notes": ["A learned potential took the relaxation's first steps, and DFT finished it. No distortion of lower symmetry was looked for, except any that an order of spins or orbitals brings, so the crystal may be unstable against one.", "The values with spin–orbit coupling rest on a further run, with no atom moved and the spins started along c. All the others leave it out. In our tests on four compounds of Pb, formation energies lay 0.12 eV per atom below measured enthalpies on average without the coupling, and 0.03 below with it.", "The hull is built from a list of measured and predicted phases of these elements, in the same method. Most of those were relaxed by a learned potential and then loosely by DFT, which in a few left the potential's cell as it was.", "Without spin–orbit coupling, which lowers free atoms of Tl, Pb, Bi and Po, the cohesive energy is too high.", "The formation energy is relative to bcc K, fcc Pb, hcp Mg and Cl₂ molecules.", "Our list of phases has no other structure of this formula, so none was compared.", "Its gap is called direct or indirect in the zone of the magnetic cell, which is twice as large as the crystal's primitive cell and folds its bands.", "r²SCAN+rVV10 can choose the wrong magnetic order, or give one to a crystal that really has none."], "caution": "Some of these results are doubtful; see the notes after them.", "structure": {"cell": {"a": 6.757, "c": 13.187}, "sites": [["K", "2b", 0, 0, 0], ["Pb", "2c", "1/3", "2/3", 0.25], ["Mg", "2d", "2/3", "1/3", 0.25], ["Cl", "12i", 0.023, 0.3811, 0.6372]], "relaxed_in": "r²SCAN+rVV10", "before_relaxation": {"source": "a calculated one from the Alexandria database", "space_group": "P-31c", "cell": {"a": 6.875, "c": 13.8}, "sites": [["K", "2b", 0, 0, 0], ["Pb", "2c", "1/3", "2/3", 0.25], ["Mg", "2d", "2/3", "1/3", 0.25], ["Cl", "12i", 0.024, 0.3849, 0.6409]]}}, "values": {"formation_energy_eV_per_atom": -1.713, "energy_above_hull_meV_per_atom": 74, "cohesive_energy_eV_per_atom": 3.24, "band_gap_eV": 0.33, "gap_is_direct": false, "least_direct_gap_eV": 0.37, "density_g_per_cm3": 3.08, "volume_Å3_per_atom": 28.96, "magnetic_order": "antiferromagnetic", "kind_of_order_is_decided_in_this_method": false, "net_moment_μB_per_formula_unit": 0.0, "formation_energy_with_spin_orbit_eV_per_atom": -1.682, "band_gap_with_spin_orbit_eV": 0.33, "dimensions_of_bonding": 3, "is_polar": false, "nearest_neighbours_Å": {"Mg–Cl": 2.51, "Pb–Cl": 2.71, "K–Cl": 3.09}, "neighbours": {"K": "6 Cl at 3.09 Å [KCl₆ octahedron]", "Pb": "6 Cl at 2.71 Å [PbCl₆ octahedron, angles 79 to 96°]", "Mg": "6 Cl at 2.51 Å [MgCl₆ octahedron, angles 87 to 96°]", "Cl": "1 Mg at 2.51 Å, 1 Pb at 2.71 Å and 1 K at 3.09 Å"}, "shortest_distances_of_other_pairs_Å": {"Pb–Mg": 3.9}, "lowest_mixture_of_other_formulas": [{"formula": "K2PbCl6", "space_group": "P2_1/c", "share_of_atoms": 0.5, "formation_energy_eV_per_atom": -1.598, "structure_is_from": "the Materials Project"}, {"formula": "MgCl2", "space_group": "R-3m", "share_of_atoms": 0.333, "formation_energy_eV_per_atom": -2.229, "structure_is_from": "the Materials Project"}, {"formula": "PbCl2", "space_group": "Pnma", "share_of_atoms": 0.167, "formation_energy_eV_per_atom": -1.464, "structure_is_from": "the Materials Project"}], "energy_above_that_mixture_meV_per_atom": 74}, "notes_on_the_results": {"notes": ["Through its 6 Cl, Pb shares edges with 3 Mg. Through its 6 Cl, Mg shares edges with 3 Pb. That count leaves out K.", "The magnetic order is undecided, since the lowest states are too close to rank with confidence.", "The gap depends on the order: in r²SCAN+rVV10 and on the same k-points, another state, with a net moment of 1.0 μB per formula unit, has a gap that is 0.14 eV narrower.", "Spin–orbit coupling changes the gap by at most a third, and on average narrows the direct gaps by under a third of the least one, so the bands are taken not to be inverted by it. Its band edges weren't searched for again with spin–orbit coupling, so its gap with that may be too wide.", "In r²SCAN+rVV10, a gap as narrow as this crystal's is often half the real one, or less.", "By the formula's charges, its Pb has a partly filled s shell, so in the real crystal those ions may split into two valences, and have no moments. In our tests the lowest forms of BaBiO₃, SrBiO₃ and BiO₂ had two Bi sites and no moments."], "on_the_method": {"known_error": "On compounds with a large volume per atom in our tests, it missed measured formation enthalpies by 0.06 eV per atom and volumes by 1.7% on average. Its competing phases and elements may have used any of our builds. Put on one zero, their energies agreed within 0.13 meV per atom in nine of ten, but about one magnetic run in fifty ended in another state."}}, "run_times": {"relaxation_and_ground_state": ["The learned potential PET-MAD, first guess at the structure, which DFT may not use (18 atoms): 14 s on 4 vCPUs (AMD EPYC).", "r²SCAN+rVV10 single point, 4 runs (18 atoms, 32 k-points): from 12 s (light settings) to 28 s (spin-polarised) on 4 vCPUs (Intel Xeon), summing to 86 s.", "r²SCAN+rVV10 single point, 7 runs (spin-polarised): from 13 s (36 atoms, 16 k-points, light settings) to 60 s (36 atoms, 54 k-points) on 16 vCPUs (Intel Xeon), summing to 2.8 min.", "r²SCAN+rVV10 relaxation (18 atoms, 48 k-points, spin-polarised, 7 steps): 30 s on 16 vCPUs (Intel Xeon).", "r²SCAN+rVV10 single point with band energies, 3 runs (36 atoms, spin-polarised): from 33 s (12 k-points, bands at 12 k-points) to 2.4 min (54 k-points, bands at 75 k-points) on 16 vCPUs (Intel Xeon), summing to 4.9 min.", "r²SCAN+rVV10+SOC single point with band energies (36 atoms, 12 k-points, bands at 12 k-points): 1.9 min on 16 vCPUs (Intel Xeon).", "Together these used 2.8 vCPU-hours."]}}